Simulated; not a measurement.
{"formula": "ScTaIr2Sb2", "space_group": "Pmn2_1", "property": "Seebeck coefficient against doping and temperature", "of": {"carriers": "electrons"}, "method": {"name": "Boltzmann equation at a constant relaxation time, on r²SCAN's bands with spin–orbit coupling", "program": "The DFT code and BoltzTraP2 26.3.1", "known_error": "In our tests on 18 doped crystals with gaps under 1 eV in r²SCAN, it missed 76 measured coefficients by 24 μV/K in the median, and nine in ten by under 100. Our checks add no k-points between the lines that a note describes, so a value can occasionally be off by several times what they show, above all where many bands cross near an edge, as in a supercell."}, "notes": ["In an intermetallic compound of a transition metal, HSE06 can make the gap far too wide.", "Each mass is that of one parabolic band with as many electrons and the same conductivity or Seebeck coefficient. Those are of the electrons alone, and count the undoped crystal's own among them.", "The values without an axis are for grains of all orientations side by side.", "While one sign of carrier conducts, the coefficient depends on how the relaxation time changes with energy, and not on its length. The second set of values has scattering in proportion to the density of states, which in doped crystals missed measurements by more, nearly always falling short, and sometimes had the wrong sign.", "Doping only moves the Fermi level in the static crystal's bands, which is crude at 10²¹ per cm³. Phonon drag and polarons are left out, and whether the crystal can be so doped or so heated isn't calculated.", "The remaining notes are on the crystal's structure and ground state.", "With spin–orbit coupling a gap in r²SCAN is usually too narrow, so it needn't be nearer the real one than the gap without."], "caution": "Some of these results are doubtful; see the notes after them.", "structure": {"cell": {"a": 4.419, "b": 8.841, "c": 6.244}, "sites": [["Sc", "2a", 0, 0.1243, 0], ["Ta", "2a", 0, 0.623, 0.013], ["Ir", "2a", 0, 0.3865, 0.2726], ["Ir", "2a", 0, 0.8612, 0.2415], ["Sb", "2a", 0, 0.12, 0.4972], ["Sb", "2a", 0, 0.6315, 0.5181]], "relaxed_in": "r²SCAN", "starting_structure": "a calculated one from the Open Quantum Materials Database"}, "values": {"net_doping_per_cm3": [1e+18, 1e+19, 1e+20, 1e+21], "seebeck_coefficient_microvolt_per_K": {"300 K": [-434, -241, -94, -34], "600 K": [-540, -349, -177, -65], "900 K": [-247, -407, -236, -93]}, "seebeck_coefficient_with_scattering_by_density_of_states_microvolt_per_K": {"300 K": [-384, -192, -41, -5], "600 K": [-467, -273, -97, -12], "900 K": [-282, -323, -146, -21]}, "seebeck_coefficient_by_axis_microvolt_per_K": {"a": {"300 K": [-433, -240, -92, -38], "600 K": [-536, -349, -179, -72], "900 K": [-41, -398, -241, -100]}, "b": {"300 K": [-431, -239, -89, -25], "600 K": [-532, -337, -161, -60], "900 K": [-506, -402, -219, -97]}, "c": {"300 K": [-436, -244, -98, -33], "600 K": [-547, -354, -181, -62], "900 K": [-359, -415, -238, -87]}}, "conductivity_over_relaxation_time_1e18_per_ohm_m_s": {"300 K": [0.045, 0.44, 4.0, 29], "600 K": [0.04, 0.4, 3.7, 27], "900 K": [0.082, 0.36, 3.3, 24]}, "conductivity_over_relaxation_time_by_axis_1e18_per_ohm_m_s": {"a": {"300 K": [0.043, 0.42, 3.7, 29], "600 K": [0.038, 0.38, 3.5, 28], "900 K": [0.1, 0.35, 3.2, 25]}, "b": {"300 K": [0.029, 0.28, 2.5, 12], "600 K": [0.025, 0.24, 2.2, 12], "900 K": [0.036, 0.2, 1.8, 11]}, "c": {"300 K": [0.063, 0.62, 5.7, 45], "600 K": [0.058, 0.57, 5.4, 42], "900 K": [0.11, 0.52, 4.9, 37]}}, "undoped_seebeck_coefficient_microvolt_per_K": {"600 K": -30, "900 K": -44}, "undoped_seebeck_coefficient_with_scattering_by_density_of_states_microvolt_per_K": {"600 K": -233, "900 K": -142}, "undoped_seebeck_coefficient_by_axis_microvolt_per_K": {"a": {"600 K": 283, "900 K": 182}, "b": {"600 K": -695, "900 K": -481}, "c": {"600 K": -234, "900 K": -198}}, "undoped_conductivity_over_relaxation_time_1e18_per_ohm_m_s": {"600 K": 0.0039, "900 K": 0.072}, "undoped_conductivity_over_relaxation_time_by_axis_1e18_per_ohm_m_s": {"a": {"600 K": 0.0058, "900 K": 0.11}, "b": {"600 K": 0.0013, "900 K": 0.024}, "c": {"600 K": 0.0045, "900 K": 0.086}}, "undoped_carriers_of_each_sign_per_cm3": {"600 K": 5.1e+16, "900 K": 1.1e+18}, "fermi_level_above_the_conduction_band_bottom_eV": {"300 K": [-0.07, 0.0, 0.11, 0.36], "600 K": [-0.19, -0.07, 0.08, 0.34], "900 K": [-0.31, -0.17, 0.03, 0.31]}, "conductivity_mass_in_electron_masses": {"300 K": [0.63, 0.64, 0.71, 0.97], "600 K": [0.71, 0.71, 0.76, 1.0], "900 K": [0.81, 0.81, 0.85, 1.2]}, "seebeck_mass_in_electron_masses": {"300 K": [0.63, 0.63, 0.72, 1.1], "600 K": [0.74, 0.75, 0.84, 1.1], "900 K": [0.87, 0.88, 0.93, 1.1]}, "highest_power_factor_over_relaxation_time_1e10_W_per_m_K2_s": {"300 K": 4.6, "600 K": 14, "900 K": 24}, "doping_at_that_power_factor_per_cm3": {"300 K": 4e+20, "600 K": 4e+20, "900 K": 4e+20}, "seebeck_coefficient_at_that_power_factor_microvolt_per_K": {"300 K": -60, "600 K": -107, "900 K": -138}, "with_a_coefficient_of_at_least_100_microvolt_per_K": {"highest_power_factor_over_relaxation_time_1e10_W_per_m_K2_s": {"300 K": 3.5}, "doping_at_that_power_factor_per_cm3": {"300 K": 9e+19}, "seebeck_coefficient_at_that_power_factor_microvolt_per_K": {"300 K": -100}}, "gap_of_these_bands_eV": 0.73}, "ground_state": {"method": "r²SCAN", "program": "dft", "energy_above_hull_meV_per_atom": 0, "magnetic_order": "none"}, "notes_on_the_results": {"notes": ["The undoped crystal's own electrons and holes change the coefficient by 10 μV/K or more up to 10¹⁹ per cm³ at 900 K, and the second set's often at heavier doping and lower temperature too. Those values hang on the gap, and on giving electrons and holes the same relaxation time. HSE06 gives these bands a gap of 1.12 eV.", "The bands have a gap of 0.73 eV, against a gap of 0.86 eV without spin–orbit coupling.", "Within 0.3 eV of their bottom, the conduction bands have minima at a point near k = (0.43, 0, 0) (2 valleys, in one spin–orbit branch). Here k is in the reciprocal axes of the conventional cell. Valleys with a barrier of under 15 meV between them count as one. Where the coupling parts the spins, a valley that is named for a point may lie beside it. Where two bands cross, the interpolation can make the crossing look like a valley.", "The sums count the calculated bands' states within 1.2 eV of the band edges, with BoltzTraP2's limit on the Fermi function's argument (fd._FD_XMAX) set to 60. For the second set, our script finds the mean squared velocity at each energy in bins of 0.005 meV, on up to eight randomly shifted k-meshes.", "BoltzTraP2 interpolated the bands from 521 k-points that symmetry leaves distinct, and misses further points near the edges by about 2 meV. The crystal's lattice planes lie up to 8.8 Å apart, so each k-point near a band edge was put on a line of 12 across the zone, at right angles to those planes. As a check, the sums were repeated with lines of half as many, and with a Fourier series that is smoother from one line to the next, each time with other random shifts. That changes the given tables of Seebeck coefficients and conductivities by 3% or less, with a coefficient's size taken as at least 86 μV/K and at most 500.", "The undoped values hang on the gap, and the coefficient above all on the assumption that electrons and holes have the same relaxation time. At 600 K they hold only for a perfect crystal, since a real one's defects can outnumber so few carriers. At 300 K so few carriers cross the gap that they aren't given.", "The highest power factor is sought among the dopings of 10¹⁷ to 10²¹ per cm³ that give the coefficient the carriers' own sign, and leave the Fermi level within 0.5 eV of the gap. At 300 K its coefficient is under 100 μV/K in size, so the carriers' own conduction of heat would leave a poor thermoelectric.", "The remaining notes are on the crystal's structure and ground state.", "Without spin–orbit coupling, a narrow gap in r²SCAN of a compound of Sb, Te, Hg or Tl can be too wide as well as too narrow."]}, "run_times": {"this_property": ["r²SCAN+SOC single point with band energies, 4 runs (12 atoms, 80 k-points): from 40 s (bands at 36 k-points) to 1.7 min (bands at 118 k-points) on 16 vCPUs, summing to 3.9 min.", "r²SCAN+SOC single point with band energies, 2 runs (12 atoms, 80 k-points, bands at 144 k-points): 2.9 to 3.3 min each on 16 vCPUs (Intel Xeon).", "BoltzTraP2, band interpolation and Boltzmann transport, 3 runs (12 atoms, 22 bands): from 29 s (521 irreducible k-points) to 42 s (392 irreducible k-points) on 4 vCPUs (Intel Xeon), summing to 1.8 min.", "BoltzTraP2, band interpolation and search for valleys (12 atoms, 22 bands, 239 irreducible k-points): 9 s on 4 vCPUs (AMD EPYC).", "Together these used 2.8 vCPU-hours."]}}